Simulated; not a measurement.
{"formula": "CsZr2(AsO4)3", "space_group": "R-3c", "property": "band gap under pressure", "method": {"name": "r²SCAN, from cells of slightly less and more volume with the shape and atoms relaxed, at 0 K", "program": "dft", "known_error": "In our tests of r²SCAN on nine mostly stiff crystals without moments, the gap's dE/d ln V was on average 1.0 eV from the measured one and its dE/dP 7 meV per GPa, though a soft crystal's error per GPa can be many times that."}, "notes": ["The remaining notes are on the crystal's structure and ground state.", "The gap in r²SCAN is typically 20 to 30% too narrow, by our tests."], "caution": "Some of these results are doubtful; see the notes after them.", "values": {"gap_slope_with_pressure_meV_per_GPa": null, "gap_slope_with_log_volume_eV": null, "least_direct_gap_slope_with_log_volume_eV": -4.24, "hydrostatic_bulk_modulus_GPa": 84.1}, "structure": {"cell": {"a": 8.919, "c": 25.865}, "sites": [["Cs", "6b", 0, 0, 0], ["Zr", "12c", 0, 0, 0.1513], ["As", "18e", 0.2765, 0, 0.25], ["O", "36f", 0.0314, 0.1998, 0.8966], ["O", "36f", 0.0738, 0.2135, 0.1997]], "relaxed_in": "r²SCAN", "starting_structure": "a calculated one from the Materials Cloud three-dimensional crystals database, as copied in the data set Massive Atomic Diversity"}, "ground_state": {"method": "r²SCAN", "program": "dft", "energy_above_hull_meV_per_atom": 0, "band_gap_eV": 5.39, "magnetic_order": "none"}, "notes_on_the_results": {"notes": ["With 2% less and more volume (steps of 0.02 in ln V), and the shape and atoms relaxed, the pressure changes by +1.66 and −1.71 GPa, which is a bulk modulus of 84.1 GPa. Each 1% of volume changes a by 0.51% and c by −0.02%.", "The r²SCAN gap changes by +108 meV when squeezed and by −130 meV when stretched. Those make no single slope, as the bottom of the conduction bands moves to another k-point when squeezed. The squeezed side alone gives a dE/d ln V of −5.39 eV and the stretched side −6.49, and neither counts as a result.", "The least direct gap changes by +83 meV when squeezed and by −87 meV when stretched, so its dE/d ln V is −4.24 eV and its dE/dP is 50.4 meV per GPa."]}, "run_times": {"this_property": ["r²SCAN relaxation in a fixed cell, 7 runs (36 atoms, 108 k-points): from 16 s (1 step) to 43 s (7 steps) on 16 vCPUs (AMD EPYC), summing to 3.3 min.", "r²SCAN single point with band energies, 3 runs (36 atoms, 16 k-points): from 12 s to 15 s (both of those: bands at 25 k-points) on 16 vCPUs (AMD EPYC), summing to 41 s.", "Together these used 64 vCPU-minutes."]}}